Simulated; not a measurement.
{"formula": "SiI4", "space_group": "Pa-3", "property": "a calculation that gave no result", "of": "the cohesive energy", "method": {"name": "diffusion Monte Carlo on cohesion, starting from the crystal as relaxed in r²SCAN+rVV10", "program": "Quantum ESPRESSO 7.5; QMCPACK 4.4.0", "in_general": "Fixed-node diffusion Monte Carlo on LDA's orbitals with ccECP pseudopotentials, extrapolated from two supercells and two time steps, without vibrations or spin–orbit coupling. In our tests this set-up missed twelve simple crystals' measurements without zero-point energy (Goldzak et al., 2022) by 0.05 eV per atom on average and 0.12 at most. r²SCAN's average was 0.06. This set-up missed some compounds of Ti or later groups' metals by up to 0.8. Quantum ESPRESSO gives the crystal's orbitals and size corrections, and QMCPACK its energy. The free atoms are QMCPACK's on PySCF's orbitals, or PySCF's alone for H, Li, Be, Na and Mg. Our own scripts extrapolate the energies."}, "notes": ["Its times may leave out other runs that it had begun."], "structure": {"cell": {"a": 11.85}, "sites": [["Si", "8c", 0.1298, 0.1298, 0.1298], ["I", "8c", 0.2485, 0.2485, 0.2485], ["I", "24d", 0.006, 0.2494, 0.0159]], "relaxed_in": "r²SCAN+rVV10", "starting_structure": "a measured one from the Crystallography Open Database"}, "notes_on_the_results": {"notes": ["The calculation failed on SiI₄ in Pa-3. In one of its supercells the walk, or the fit of its trial wavefunction, was unstable."]}, "run_times": {"this_calculation": ["Quantum ESPRESSO, LDA ground states without and with the KZK finite-size correction (40 atoms, 2×2×2 k-mesh, 110 Ry cutoff): 8.6 min on 32 vCPUs (Intel Xeon)."]}}